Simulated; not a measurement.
{"formula": "AcSbOS2", "space_group": "P4/nmm", "property": "band gap", "method": {"name": "HSE06, without phonons or spin–orbit coupling, but for the values that name the coupling", "program": "dft", "known_error": "In our tests on 27 semiconductors to which it gave under 1 eV, HSE06 missed the measured gap by 0.2 eV on average."}, "notes": ["HSE06's band edges were sought on its k-mesh, at points where the ground state's bands lie at or near their edges, and where its own levels pointed to a narrower gap. So a place that symmetry doesn't fix is usually taken from those bands, and is only rough.", "The change that spin–orbit coupling makes to the gap is from HSE06 made self-consistent with it.", "In our tests on 16 gaps under 4 eV, HSE06 with the coupling was 0.2 eV narrower than measured on average, and it can be 1 eV narrower in an ionic crystal.", "Coordinates of k are in the reciprocal axes of the conventional cell."], "values": {"band_gap_eV": 0.67, "gap_type": "direct", "valence_top_at": "near k = (0.47, 0, 0.07)", "conduction_bottom_at": "near k = (0.47, 0, 0.07)", "least_direct_gap_eV": 0.67, "band_gap_with_spin_orbit_eV": 0.56, "least_direct_gap_with_spin_orbit_eV": 0.56}, "structure": {"origin_choice": 2, "cell": {"a": 4.066, "c": 13.899}, "sites": [["Ac", "2c", 0.25, 0.25, 0.0972], ["Sb", "2c", 0.25, 0.25, 0.6279], ["O", "2a", 0.75, 0.25, 0], ["S", "2c", 0.25, 0.25, 0.383], ["S", "2c", 0.25, 0.25, 0.7988]], "relaxed_in": "r²SCAN+rVV10", "starting_structure": "a calculated one from the Alexandria database"}, "ground_state": {"method": "r²SCAN+rVV10", "program": "dft", "energy_above_hull_meV_per_atom": 16, "band_gap_eV": 0.43, "band_gap_with_spin_orbit_eV": 0.34, "magnetic_order": "none"}, "notes_on_the_results": {"notes": ["The coupling changes the ground state's gap by at most a third, and on average narrows its direct gaps by under a third of the least one, so the bands are taken not to be inverted by it."]}, "run_times": {"this_property": ["HSE06 single point with band energies (10 atoms, 98 k-points, bands at 6 k-points): 37 s on 32 vCPUs (AMD EPYC).", "HSE06 single point with band energies (10 atoms, 50 k-points, bands at 6 k-points): 22 s on 16 vCPUs (Intel Xeon).", "HSE06+SOC single point with band energies (10 atoms, 50 k-points, bands at 2 k-points): 10 min on 32 vCPUs (Intel Xeon).", "Together these used 5.8 vCPU-hours."]}}